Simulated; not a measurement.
{"formula": "HfMoP", "space_group": "P-62m", "property": "surface energy and work function", "of": {"face": "(1 1 -2 0)", "terminations": ["half a plane of Mo, with Mo at 0.83 Å beneath it as cut", "half a plane of Mo, with 3 P at 0.87 Å beneath it as cut"]}, "method": {"name": "r²SCAN on a slab", "program": "dft", "known_error": "In our r²SCAN tests, work functions were 0.2 eV too low on average and up to 0.7 (37 faces of 16 crystals), and five elements' mean surface energies within 21% of measurement; compounds' are untested."}, "notes": ["The surface stress is rough: in our test on one face of a metal, it went from 0.8 to 1.9 N/m with the mesh and the thickness.", "The cut leaves half of one plane on each side, and a face that ends in a whole plane can have very different values.", "The cut breaks 19.7 Hf–Mo (2.92 to 2.97 Å), 14.7 Mo–P (2.44 to 2.62 Å), 12.3 Hf–P (2.71 to 2.78 Å), 9.8 Hf–Hf (3.64 Å) and 2.5 Mo–Mo (3.02 Å) bonds per nm², for the two new faces together.", "The slab's two sides differ, so its energy and stress are their means, and any pair of numbers is in the order of the terminations.", "The slab is bare and stoichiometric. A learned potential (PET-OMat) chose its cut and starting positions, from which r²SCAN relaxed it, with its middle held. A reconstruction may have been missed, and no other thickness was tried.", "The values leave out spin–orbit coupling."], "values": {"mean_surface_energy_J_per_m2": 2.65, "work_function_eV": [4.15, 4.25], "mean_tensile_surface_stress_averaged_over_directions_N_per_m": 2.2, "outer_atoms_move_out_from_slab_middle_A": [{"Mo": -0.05}, {"Mo": -0.1}]}, "structure": {"cell": {"a": 6.903, "c": 3.405}, "sites": [["Hf", "3f", 0.4027, 0, 0], ["Mo", "3g", 0.7471, 0, 0.5], ["P", "1a", 0, 0, 0], ["P", "2d", "1/3", "2/3", 0.5]], "relaxed_in": "r²SCAN", "starting_structure": "a calculated one from the Materials Project", "slab": {"atoms": 54, "thickness_A": 10.4, "surface_cell": {"a": 3.4, "b": 23.91, "gamma": 90.0}}}, "ground_state": {"method": "r²SCAN", "program": "dft", "energy_above_hull_meV_per_atom": 0, "magnetic_order": "none"}, "notes_on_the_results": {"notes": ["Relaxing forms new Mo–Mo bonds of 2.29 Å in place of severed ones.", "Another cut of this face gives 2.62 J/m², as the mean of its two sides."]}, "run_times": {"this_property": ["The learned potential PET-OMat, first guess at the structure, which DFT may not use (9 atoms): 11 s on 4 vCPUs (Intel Xeon).", "The learned potential PET-OMat, screening and relaxations of candidate slabs, 4 runs (at most 112 atoms): from 22 s (1 face) to 3.3 min (9 faces) on 16 vCPUs, summing to 5.5 min.", "r²SCAN relaxation in a fixed cell, 4 runs (cell with vacuum): from 44 s (27 atoms, 36 k-points, 5 steps) to 7.3 min (54 atoms, 22 k-points, 7 steps) on 16 vCPUs (AMD EPYC), summing to 10 min.", "r²SCAN single point, 5 runs: from 35 s (27 atoms, 64 k-points, cell with vacuum) to 3.0 min (54 atoms, 48 k-points, cell with vacuum) on 16 vCPUs (AMD EPYC), summing to 7.1 min.", "r²SCAN single point, 3 runs (9 atoms): from 41 s (1,280 k-points) to 2.4 min (1,520 k-points) on 4 vCPUs (AMD EPYC), summing to 5.3 min.", "Together these used 6.5 vCPU-hours.", "These runs were for 4 cuts of its faces together."]}}